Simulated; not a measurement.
{"film": "amorphous In–Zn oxide (In:Zn = 2:1)", "defect": "an oxygen vacancy", "method": "Plane-wave PAW DFT in VASP 6.6.1, with the potentials In_d, Ga_d_GW, Zn, O and H, at 450 eV, in a periodic amorphous cell of about 72 metal atoms, made self-consistent at the one k-point (¼, ¼, ¼). Each run begins with a rough one in PBEsol, which in a charged cell gives a BRMIX warning, as it starts from neutral atoms. Every run is a single point at a structure that r²SCAN relaxed in our DFT code, in a cell that a learned potential had quenched. A defect's structure is a minimum from a search about one site. It needn't be the lowest there, nor its charge the stable one. The cell has one defect for about 100 O, and a uniform background cancels any charge. Its O are matched to the perfect film's by the least movement, which also names any vacant site, and a distance from the defect is from the nearest of that site and its H. r²SCAN and LAK are meta-GGAs, and HSE06 is a screened hybrid. A quadrupole coupling, as NMR sees it, is C_Q = eQV_zz/h, where V_zz is the largest principal value in size of the electric field gradient at the nucleus, with the atoms at rest and no spin. η is that tensor's asymmetry, from 0 to 1, and near 1 the sign of C_Q means little. Q is 2.85783 for ²H, −25.58 for ¹⁷O, 772 for ¹¹⁵In, 107 for ⁷¹Ga and 122 for ⁶⁷Zn, in mb (Pyykkö, Mol. Phys. 116, 1328, 2018), the last good to 8%. The cores are frozen, so their polarisation is left out. The atoms described are any H, any hydroxyl's O, the nearest metal to any H on metal and, where electrons are trapped, the nearby metal or pair of metals whose spheres gain most s electrons in r²SCAN. Beside an H, those must also match the metals that hold the electrons in our DFT code. If that leaves no O or no metal, the most changed one is added, which is that within 4 Å whose 1s level the defect moves most, up or down. In, Ga and Zn count as bonded to O within 2.65, 2.35 and 2.5 Å, and to H within 2.45, 2.2 and 2.25, and H to O within 1.3.", "film's_making": "The film is modelled by 8 cubic, periodic and stoichiometric cells of 168 atoms, with no surface and no hydrogen of their own. A learned potential cooled each from a melt, at 30 K/ps from 1,900 to 700 K, at no pressure. Most compositions were cooled more slowly, but those like this one then tend to crystallise. r²SCAN relaxed the cells to zero pressure, though a cube keeps a shear stress of about 1 GPa, and aged them: it put a vacancy (neutral, and +2) or a proton at each O, or a hydride beside each metal atom, relaxed, undid that and relaxed again, and kept any form that was over 0.04 eV lower with no O–O or metal–metal bond. A wider search can still find lower ones. A sputtered or ALD film isn't made so, and its structure may differ.", "known_errors": "Against PySCF's r²SCAN with all electrons in 11 small molecules, the gradients at In, Ga and Zn were on average 10 to 12% too small with the usual potentials, and 2 to 4% with semicore ones, which free the next s and p shells. With either they were about 4% too small at O, and 3% too large at H. In four cells of amorphous InGaZnO₄, semicore potentials raised In's by 10%, Ga's by 9% and Zn's by 4%. No value here is corrected for that. In five defects' cells with the usual potentials, a cutoff of 600 eV or four k-points moved an element's in r²SCAN by under 1% on average. No larger cell was tried, and no second code has repeated a film.", "lab_check": "Against seven measured couplings of Zn, Ga and O in crystalline oxides and hydroxides, r²SCAN's median miss was 20%, which misses our bar of 15%, LAK's 20% and HSE06's 18%. r²SCAN's were 20 to 26% too small at three Ga, 43% at the one Zn, and up to 17% too large at three O. With semicore potentials, which we tried afterwards, its median miss was 18%. We found none at In or H, or in a film.", "series": "Quadrupole couplings: oxygen vacancies in amorphous In–Zn oxide (In:Zn = 2:1)", "cell": {"name": "cell 5, site 150", "atoms_with_no_defect": "In48 Zn24 O96", "side_Å": 12.98, "film's_density_g/cm³": 6.48}, "charge": "+2", "metals_about_the_vacant_site_in_the_perfect_film": "In4Zn", "atoms_within_4_Å_of_the_defect_or_described_below,_by_their_numbers_in_this_cell,_xyz_in_Å": "the vacant site: 0.00 0.00 0.00; O 150: 1.59 0.00 0.93; O 139: -1.45 -0.94 -0.85; In 26: -2.15 0.66 0.17; In 36: 1.76 -0.03 -1.45; Zn 60: -0.16 -2.28 -0.57; In 19: 0.76 2.05 0.93; In 0: -0.03 -0.79 2.34; O 138: 1.11 1.95 -1.13; O 142: -1.28 2.43 0.73; O 88: -2.07 -0.59 1.90; O 86: 1.78 -2.18 -1.19; O 122: 0.44 -2.79 1.22; O 157: -0.16 1.32 2.86; O 95: -2.31 1.66 -1.84; O 137: 0.74 -0.29 -3.30; In 37: -1.00 0.97 -3.35; O 112: -0.66 -3.05 -2.32; Zn 54: -1.66 3.41 -0.96; In 6: 2.67 -2.82 0.60", "about_this_form": ["A wider search in r²SCAN has since found a lower form at this site and charge."], "nuclei": [{"nucleus": "¹⁷O of atom 150", "is": "the most changed O within 4 Å", "neighbours_(and_how_many_O_each_metal_has)": "In at 2.21 Å (5 O), In at 2.29 Å (5 O), In at 2.31 Å (5 O), In at 2.39 Å (5 O)", "from_the_defect_Å": 1.84, "in_the_perfect_film": "In at 2.03 Å (5 O), In at 2.15 Å (6 O), In at 2.18 Å (6 O)", "moved_from_there_Å": 0.95, "in_the_perfect_film_in_r²SCAN": {"C_Q_MHz": 2.6, "η": 0.69}, "C_Q_MHz": {"r²SCAN": -1.69, "LAK": -1.63, "HSE06": -1.77}, "η": {"r²SCAN": 0.74, "LAK": 0.75, "HSE06": 0.75}}, {"nucleus": "¹¹⁵In of atom 0", "is": "the most changed metal within 4 Å", "neighbours": "O at 2.05, 2.09, 2.18, 2.29 and 2.34 Å; nearest metal In at 3.20 Å", "from_the_defect_Å": 2.47, "in_the_perfect_film": "O at 2.08, 2.14, 2.16, 2.18, 2.32 and 2.42 Å; nearest metal Zn at 3.05 Å", "moved_from_there_Å": 0.11, "in_the_perfect_film_in_r²SCAN": {"C_Q_MHz": -157, "η": 0.57}, "C_Q_MHz": {"r²SCAN": -295, "LAK": -292, "HSE06": -312}, "η": {"r²SCAN": 0.66, "LAK": 0.66, "HSE06": 0.65}}], "other_atoms_within_4_Å": {"columns": "the atom (and its neighbours), its distance from the defect in Å, C_Q in MHz in the perfect film in r²SCAN, the same here in r²SCAN, LAK and HSE06, and η here in r²SCAN", "rows": ["O 139 (In2Zn, was In3Zn) 1.93 2.03 4.59 4.26 4.83 0.25", "In 26 (5 O, was 6 O) 2.25 -147 -227 -226 -240 0.42", "In 36 (5 O) 2.28 166 119 117 124 0.82", "Zn 60 (4 O, was 5 O) 2.35 -14.4 32.2 32.8 32.5 0.40", "In 19 (5 O) 2.38 376 207 205 218 0.50", "O 138 (In3) 2.51 5.99 5.13 4.71 5.41 0.17", "O 142 (In2Zn2) 2.84 1.91 1.85 1.76 2.01 0.65", "O 88 (In3) 2.87 -3.25 6.01 5.56 6.31 0.91", "O 86 (In3Zn) 3.06 -3.47 -3.33 -3.15 -3.53 0.67", "O 122 (In3Zn2) 3.07 2.69 -1.66 -1.57 -1.68 0.77", "O 157 (In3Zn) 3.15 -2.15 -3.07 -2.89 -3.21 0.29", "O 95 (In3Zn) 3.38 1.81 2.54 2.36 2.67 0.58", "O 137 (In3) 3.39 3.25 3.76 3.47 4.04 0.57", "In 37 (5 O) 3.63 185 224 221 233 0.48", "O 112 (In3Zn2, was In2Zn2) 3.89 -2.11 -1.15 -1.15 -1.15 0.65", "Zn 54 (4 O) 3.92 20.3 -18.5 -18.8 -19.1 0.91", "In 6 (5 O, was 6 O) 3.93 171 -153 -152 -158 0.73"]}, "run_times": ["r²SCAN ground state, with core levels and field gradients, in VASP, 2 runs (167 to 168 atoms): 785 to 881 s each on 16 vCPUs (AMD EPYC, Intel Xeon).", "LAK ground state, with core levels and field gradients, in VASP (167 atoms): 936 s on 16 vCPUs (AMD EPYC).", "HSE06 ground state, with core levels and field gradients, in VASP (167 atoms): 2,924 s on 16 vCPUs (Intel Xeon)."]}